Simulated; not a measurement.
{"formula": "Zn2SnTe4", "space_group": "P-42m", "property": "phonon spectrum", "method": {"name": "harmonic phonons by finite displacements in r²SCAN+rVV10", "program": "The DFT code for the forces and phonopy 4.13 for the interpolation, with our own scripts for the force constants and sums", "known_error": "In our tests on crystals that r²SCAN makes metals without moments, the entropy at 298 K was typically 2% from the measured one and at worst 13% too low (13 crystals), the highest optical frequency at Γ, without any longitudinal shift, typically 4% and at worst 14% (14), and the zone's boundary wasn't tested."}, "notes": ["The force constants are from frozen waves at 6 distinct wavevectors, on a superlattice that is at least 12 Å across.", "The electrons are smeared by 0.15 eV, which weakens any anomaly that comes from the Fermi surface.", "The sums over the modes are given whether or not the crystal survives to each temperature, and leave out anharmonicity, thermal expansion and the electrons' part.", "The k-points can move a metal's low modes far: in our tests a denser mesh raised one by half in one metal, and made a large imaginary one real in another.", "An instability that the Fermi surface causes between the calculated wavevectors could be missed, as could a weak one to a uniform strain.", "The Debye temperature is that of a Debye spectrum with the same mean frequency, and can lie far from the usual one, which rests on the sound waves.", "The dispersion's lines are in the reciprocal axes of the conventional cell, and run from Γ up to the wave that doubles the primitive cell. A point with * is interpolated, which is least sure for the lowest branches, and can make a real mode imaginary.", "The values leave out spin–orbit coupling."], "caution": "Some of these results are doubtful; see the notes after them.", "structure": {"cell": {"a": 6.055, "c": 6.008}, "sites": [["Zn", "2e", 0.5, 0, 0], ["Sn", "1b", 0.5, 0.5, 0.5], ["Te", "4n", 0.2241, 0.2241, 0.257]], "relaxed_in": "r²SCAN+rVV10", "starting_structure": "a calculated one from the Alexandria database"}, "values": {"has_imaginary_modes": false, "highest_frequency_cm-1": 209, "optical_frequencies_at_gamma_cm-1": [47, 47, 55, 67, 69, 69, 114, 139, 141, 150, 150, 167, 171, 179, 179, 180, 198, 198], "frequencies_at_zone_boundary_cm-1": {"A": [28, 28, 32, 41, 42, 48, 48, 50, 108, 132, 132, 140, 151, 152, 171, 173, 173, 185, 189, 192, 192], "R": [37, 42, 44, 54, 64, 65, 67, 81, 82, 111, 115, 130, 151, 160, 169, 171, 173, 180, 182, 195, 196], "M": [39, 48, 48, 57, 63, 63, 64, 81, 85, 115, 115, 120, 150, 153, 177, 178, 178, 180, 182, 188, 188], "X": [40, 41, 46, 49, 60, 67, 74, 75, 83, 109, 112, 133, 150, 164, 168, 170, 171, 180, 182, 185, 209], "Z": [44, 44, 50, 50, 64, 70, 71, 71, 86, 100, 120, 127, 149, 149, 177, 180, 180, 182, 185, 185, 191]}, "dispersion_cm-1": {"(ζ, 0, 0)": {"ζ = 0": [0, 0, 0, 47, 47, 55, 67, 69, 69, 114, 139, 141, 150, 150, 167, 171, 179, 179, 180, 198, 198], "ζ = 1/8*": [13, 14, 22, 47, 50, 56, 68, 70, 71, 112, 136, 139, 150, 153, 167, 170, 178, 179, 180, 196, 200], "ζ = 1/4*": [25, 28, 41, 47, 56, 58, 70, 72, 75, 110, 128, 137, 150, 158, 168, 170, 175, 178, 182, 192, 204], "ζ = 3/8*": [34, 39, 45, 53, 55, 64, 73, 74, 80, 108, 119, 134, 150, 162, 168, 169, 172, 179, 184, 186, 208], "ζ = 1/2": [40, 41, 46, 49, 60, 67, 74, 75, 83, 109, 112, 133, 150, 164, 168, 170, 171, 180, 182, 185, 209]}, "(ζ, ζ, 0)": {"ζ = 0": [0, 0, 0, 47, 47, 55, 67, 69, 69, 114, 139, 141, 150, 150, 167, 171, 179, 179, 180, 198, 198], "ζ = 1/8*": [18, 21, 30, 50, 50, 56, 68, 70, 73, 112, 133, 138, 152, 153, 168, 170, 178, 179, 180, 198, 198], "ζ = 1/4*": [31, 40, 50, 54, 56, 58, 69, 72, 81, 109, 122, 131, 154, 154, 170, 172, 175, 179, 181, 196, 197], "ζ = 3/8*": [38, 50, 52, 55, 60, 63, 64, 78, 85, 111, 116, 124, 151, 154, 174, 177, 177, 180, 180, 192, 192], "ζ = 1/2": [39, 48, 48, 57, 63, 63, 64, 81, 85, 115, 115, 120, 150, 153, 177, 178, 178, 180, 182, 188, 188]}, "(0, 0, ζ)": {"ζ = 0": [0, 0, 0, 47, 47, 55, 67, 69, 69, 114, 139, 141, 150, 150, 167, 171, 179, 179, 180, 198, 198], "ζ = 1/8*": [14, 14, 22, 49, 49, 57, 69, 69, 69, 112, 137, 138, 150, 150, 170, 172, 178, 178, 182, 196, 196], "ζ = 1/4*": [27, 27, 42, 52, 52, 63, 69, 69, 76, 108, 130, 133, 149, 149, 174, 175, 178, 178, 186, 192, 192], "ζ = 3/8*": [38, 38, 53, 53, 58, 68, 70, 70, 83, 103, 123, 129, 149, 149, 176, 179, 179, 180, 188, 188, 190], "ζ = 1/2": [44, 44, 50, 50, 64, 70, 71, 71, 86, 100, 120, 127, 149, 149, 177, 180, 180, 182, 185, 185, 191]}}, "density_of_states": {"bin_width_cm-1": 20, "percent_of_modes": [0, 6, 20, 13, 3, 6, 8, 9, 16, 17, 1]}, "mean_frequency_cm-1": 117, "mean_frequency_by_element_cm-1": {"Zn": 135, "Sn": 130, "Te": 104}, "debye_temperature_of_the_mean_frequency_K": 224, "widest_gap_cm-1": 8, "branch_groups": [{"branches": 12, "range_cm-1": [0, 141], "kinetic_energy_percent": {"Te": 72, "Zn": 17, "Sn": 11}}, {"branches": 9, "range_cm-1": [149, 209], "kinetic_energy_percent": {"Zn": 44, "Te": 37, "Sn": 19}}], "zero_point_energy_meV_per_atom": 21.7, "vibrational_free_energy_meV_per_atom": {"50 K": 20, "100 K": 13, "200 K": -15, "298 K": -55, "600 K": -220, "1000 K": -500}, "vibrational_entropy_J_per_K_mol_atoms": {"50 K": 8.1, "100 K": 19.0, "200 K": 33.9, "298 K": 43.4, "600 K": 60.6, "1000 K": 73.2}, "isochoric_heat_capacity_J_per_K_mol_atoms": {"50 K": 11.8, "100 K": 19.3, "200 K": 23.2, "298 K": 24.2, "600 K": 24.7, "1000 K": 24.9}, "isochoric_specific_heat_at_298_K_J_per_g_K": 0.222, "mean_on_site_force_constant_N_per_m": {"Zn": 82, "Sn": 147, "Te": 102}, "rms_displacement_along_one_axis_at_298_K_Å": {"Zn": 0.129, "Sn": 0.111, "Te": 0.116}, "rms_displacement_along_one_axis_at_0_K_Å": {"Zn": 0.051, "Sn": 0.04, "Te": 0.042}, "rms_displacement_by_axis_at_298_K_Å": {"Zn": {"c": 0.131, "perpendicular to c": 0.128}, "Sn": {"c": 0.103, "perpendicular to c": 0.115}, "Te": {"c": 0.12, "perpendicular to c": 0.114}}}, "ground_state": {"method": "r²SCAN+rVV10", "program": "dft", "energy_above_hull_meV_per_atom": 30, "magnetic_order": "none"}, "notes_on_the_results": {"notes": ["The zone's boundary is listed only where a wave doubles the cell. The softest mode there has 62% of its kinetic energy on Te, 22% on Sn and 16% on Zn. Sn moves furthest.", "It's calculated as a metal, without LO–TO splitting, so if the real crystal has a gap, the top of each band of modes may be too low.", "The remaining notes are on the crystal's structure and ground state.", "The ground state's bands, in r²SCAN+rVV10, touch or overlap only slightly, and that functional can close a real gap."]}, "run_times": {"this_property": ["r²SCAN+rVV10 single point (7 atoms, 384 k-points): 27 s on 4 vCPUs (AMD EPYC).", "r²SCAN+rVV10 single point, 31 runs: from 12 s (7 atoms, 384 k-points) to 46 s (14 atoms, 192 k-points) on 16 vCPUs (AMD EPYC), summing to 17 min.", "phonopy, phonon spectrum and thermal properties from given force constants (7 atoms): 2 s on 4 vCPUs (AMD EPYC).", "phonopy, phonon density of states from given force constants (7 atoms): 2 s on 4 vCPUs (AMD EPYC).", "phonopy, phonon dispersion from given force constants (7 atoms): 2 s on 4 vCPUs (AMD EPYC).", "Together these used 4.6 vCPU-hours."]}}